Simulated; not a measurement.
{"formula": "MgGa2S4", "space_group": "I-4", "property": "infrared spectrum", "method": {"name": "r²SCAN, from the harmonic vibrations at Γ and the Born charges", "program": "dft", "known_error": "In our tests of r²SCAN on 200 measured infrared and Raman lines of 41 crystals, half of the frequencies were within 1.6% and nine in ten within 7%, soft ones worst, but no intensity was compared with a measurement."}, "notes": ["By symmetry, the optical modes are 3A, seen in Raman spectra alone; and 5B + 5E, seen in both Raman and infrared spectra.", "Only a few kinds of bond are examined in naming a mode's motion, so it may also stretch others.", "The lines are at their harmonic, transverse frequencies. Stability away from Γ wasn't calculated. Intensities are areas, averaged over directions and for a mole of the formula as it's written. A relative one has the largest as 100, and is null where symmetry forbids the line. Brackets give the direction of the field that is absorbed. Only the main shares of the kinetic energy are given.", "The remaining notes are on the crystal's structure and ground state.", "The gap in r²SCAN is typically 20 to 30% too narrow, by our tests."], "structure": {"cell": {"a": 5.519, "c": 10.216}, "sites": [["Mg", "2a", 0, 0, 0], ["Ga", "2b", 0, 0, 0.5], ["Ga", "2c", 0, 0.5, 0.25], ["S", "8g", 0.2345, 0.239, 0.3682]], "relaxed_in": "r²SCAN", "starting_structure": "a calculated one from the Alexandria database"}, "values": {"infrared_active_lines": 10, "strongest_line_cm-1": 338, "its_intensity_km_per_mol": 1452, "total_intensity_km_per_mol": 2413, "highest_polar_longitudinal_frequency_cm-1": 410, "lines": [{"frequency_cm-1": 118, "symmetry": "E (⊥ c)", "relative_intensity": 3, "raman_active": true, "kinetic_energy": "S 50%, Ga 39%"}, {"frequency_cm-1": 138, "symmetry": "B (∥ c)", "relative_intensity": 0, "raman_active": true, "kinetic_energy": "Ga 39%, Mg 36%, S 26%"}, {"frequency_cm-1": 149, "symmetry": "E (⊥ c)", "relative_intensity": 0, "raman_active": true, "kinetic_energy": "Ga 45%, S 41%"}, {"frequency_cm-1": 166, "symmetry": "B (∥ c)", "relative_intensity": 7, "raman_active": true, "kinetic_energy": "Ga 56%, S 44%"}, {"frequency_cm-1": 213, "symmetry": "A", "relative_intensity": null, "raman_active": true, "kinetic_energy": "S 100%"}, {"frequency_cm-1": 302, "symmetry": "E (⊥ c)", "relative_intensity": 4, "raman_active": true, "kinetic_energy": "Mg 35%, Ga 34%, S 31%"}, {"frequency_cm-1": 305, "symmetry": "A", "relative_intensity": null, "raman_active": true, "kinetic_energy": "S 100%"}, {"frequency_cm-1": 306, "symmetry": "B (∥ c)", "relative_intensity": 6, "raman_active": true, "kinetic_energy": "Ga 36%, S 35%, Mg 29%"}, {"frequency_cm-1": 338, "symmetry": "E (⊥ c)", "relative_intensity": 100, "raman_active": true, "kinetic_energy": "S 57%, Mg 23%, Ga 19%", "motion": "stretches Ga–S"}, {"frequency_cm-1": 340, "symmetry": "B (∥ c)", "relative_intensity": 43, "raman_active": true, "kinetic_energy": "S 74%, Ga 16%", "motion": "stretches Ga–S"}, {"frequency_cm-1": 356, "symmetry": "A", "relative_intensity": null, "raman_active": true, "kinetic_energy": "S 100%", "motion": "stretches Ga–S"}, {"frequency_cm-1": 360, "symmetry": "E (⊥ c)", "relative_intensity": 3, "raman_active": true, "kinetic_energy": "S 77%", "motion": "stretches Ga–S"}, {"frequency_cm-1": 368, "symmetry": "B (∥ c)", "relative_intensity": 0, "raman_active": true, "kinetic_energy": "S 76%, Mg 18%", "motion": "stretches Ga–S"}]}, "ground_state": {"method": "r²SCAN", "program": "dft", "energy_above_hull_meV_per_atom": 6, "magnetic_order": "none"}, "notes_on_the_results": {"notes": ["The Born charges, as means over directions and each element's atoms, are 2.03 for Mg, 2.61 for Ga and −1.81 for S. A line's dipole needn't follow from the mean Born charges, since their principal values run from −2.48 to −1.09 for S.", "The remaining notes are on the crystal's structure and ground state.", "The crystal lies 6 meV per atom above another structure of this formula, one from the Materials Project in space group C2/c."]}, "run_times": {"this_property": ["r²SCAN DFPT Γ-point phonons, permittivity and Born charges with their ground state (7 atoms, 4×4×4 k-mesh, further k-points of its own for the field's response): 22 s on 16 vCPUs (Intel Xeon)."]}}